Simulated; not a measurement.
{"formula": "La3ScAl2O9", "space_group": "P-3m1", "property": "relaxed structure and formation energy", "method": {"name": "r²SCAN", "program": "dft", "known_error": "On oxides and halides in our tests, it missed measured formation enthalpies by 0.07 eV per atom and volumes by 1% on average. Its competing phases and elements may have used any of our builds. Put on one zero, their energies agreed within 0.13 meV per atom in nine of ten, but about one magnetic run in fifty ended in another state."}, "notes": ["A learned potential took the relaxation's first steps, and DFT finished it. No distortion of lower symmetry was looked for, except any that an order of spins or orbitals brings, so the crystal may be unstable against one.", "The hull is built from a list of measured and predicted phases of these elements, in the same method. Most of those were relaxed by a learned potential and then loosely by DFT, which in a few left the potential's cell as it was.", "In our tests the cohesive energies of 22 transition metals missed by 0.4 eV per atom on average, and a compound carries its elements' errors in proportion.", "A label such as La1 counts that element's sites, in the structure's order.", "The formation energy is relative to double hcp La, hcp Sc (ferromagnetic in r²SCAN, unlike the real metal; the moments lower that metal by about 40 meV per Sc atom), fcc Al and O₂ molecules.", "Our list of phases has no other structure of this formula, so none was compared.", "The gap in r²SCAN is typically 20 to 30% too narrow, by our tests."], "values": {"formation_energy_eV_per_atom": -3.638, "energy_above_hull_meV_per_atom": 51, "cohesive_energy_eV_per_atom": 6.88, "band_gap_eV": 3.78, "gap_is_direct": false, "least_direct_gap_eV": 3.9, "density_g_per_cm3": 6.3, "volume_Å3_per_atom": 11.59, "magnetic_order": "none", "dimensions_of_bonding": 3, "is_polar": false, "nearest_neighbours_Å": {"Al–O": 1.86, "Sc–O": 2.03, "La–O": 2.7}, "neighbours": {"La1": "12 O (6 at 2.71 and 6 at 2.73 Å) [LaO₁₂ cuboctahedron]", "La2": "12 O (3 at 2.70, 6 at 2.73 and 3 at 2.82 Å) [LaO₁₂ cuboctahedron]", "Sc": "6 O at 2.03 Å [ScO₆ octahedron]", "Al": "6 O (3 at 1.86 and 3 at 1.91 Å) [AlO₆ octahedron]", "O1": "2 Al at 1.91 Å (180° apart) and 4 La (2 at 2.70 and 2 at 2.73 Å)", "O2": "1 Al at 1.86 Å, 1 Sc at 2.03 Å (Al–O–Sc 179°) and 4 La (1 at 2.71, 2 at 2.73 and 1 at 2.82 Å)"}, "shortest_distances_of_other_pairs_Å": {"La–Al": 3.27, "La–Sc": 3.36, "Al–Al": 3.83, "La–La": 3.84, "Sc–Al": 3.89}, "lowest_mixture_of_other_formulas": [{"formula": "LaAlO3", "space_group": "R-3c", "share_of_atoms": 0.667, "formation_energy_eV_per_atom": -3.617, "structure_is_from": "the Materials Project"}, {"formula": "LaScO3", "space_group": "Pnma", "share_of_atoms": 0.333, "formation_energy_eV_per_atom": -3.833, "structure_is_from": "the Materials Project"}], "energy_above_that_mixture_meV_per_atom": 51}, "structure": {"cell": {"a": 5.464, "c": 6.724}, "sites": [["La", "1a", 0, 0, 0], ["La", "2d", "1/3", "2/3", 0.325], ["Sc", "1b", 0, 0, 0.5], ["Al", "2d", "1/3", "2/3", 0.8386], ["O", "3e", 0.5, 0, 0], ["O", "6i", 0.173, 0.827, 0.6782]], "relaxed_in": "r²SCAN", "before_relaxation": {"source": "a calculated one from the Alexandria database", "space_group": "P-3m1", "cell": {"a": 5.498, "c": 6.773}, "sites": [["La", "1a", 0, 0, 0], ["La", "2d", "1/3", "2/3", 0.3233], ["Sc", "1b", 0, 0, 0.5], ["Al", "2d", "1/3", "2/3", 0.838], ["O", "3e", 0.5, 0, 0], ["O", "6i", 0.1728, 0.8272, 0.6786]]}}, "notes_on_the_results": {"notes": ["Through its 12 O, La1 shares faces with 6 La, 2 Sc and 6 Al, and corners with 12 La. Through its 12 O, La2 shares faces with 6 La, 3 Sc and 5 Al, and corners with 12 La. Through its 6 O, Sc shares faces with 8 La, and corners with 6 Al. Through its 6 O, Al shares faces with 8 La, and corners with 3 Sc and 3 Al (Al–O–Al 180°).", "No moments survive from a start with parallel spins.", "The band gap is indirect, from A to Γ. The least direct gap lies at Γ."]}, "run_times": {"relaxation_and_ground_state": ["The learned potential PET-MAD, first guess at the structure, which DFT may not use (15 atoms): 17 s on 4 vCPUs (Intel Xeon).", "r²SCAN single point, 2 runs (15 atoms): 10 s (72 k-points, spin-polarised) and 11 s (288 k-points) on 4 vCPUs (AMD EPYC).", "r²SCAN relaxation (15 atoms, 72 k-points, 7 steps): 12 s on 4 vCPUs (AMD EPYC).", "r²SCAN single point with band energies, 2 runs (15 atoms, 72 k-points): 8 s (bands at 6 k-points) and 10 s (bands at 38 k-points) on 4 vCPUs (AMD EPYC).", "Together these used 4.5 vCPU-minutes."]}}